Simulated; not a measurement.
{"formula": "Ba8In8O19", "space_group": "Cm", "property": "Raman spectrum", "method": {"name": "harmonic modes at Γ, from force constants, Born charges and Raman tensors by perturbation theory in r²SCAN, with Placzek's formula for a powder's areas at 532 nm and 300 K, off resonance", "program": "The DFT code, with our own scripts for the modes, their symmetries and their areas", "known_error": "In our tests on 40 insulators, half of 110 measured Raman lines were met within 1.4%, and nine in ten within 7%; the line of largest area was the one that is measured strongest in 8 of 10 crystals (whose spectra we took from memory), and no efficiency was set against a measured one."}, "notes": ["Strongest means of largest area. Widths aren't calculated, and a narrow line may stand taller.", "Only a few kinds of bond are examined in naming a mode's motion, so it may also stretch others.", "Polar modes are given at their transverse frequencies, with only the Raman area that is scattered within about 15 cm⁻¹ of those. Their longitudinal and oblique waves scatter at other frequencies, and are left out of the lines, the total and the shares.", "Stability away from Γ wasn't calculated.", "The remaining notes are on the crystal's structure and ground state.", "The gap of an oxide of Zn, Cd, In or tetravalent Sn in r²SCAN is often half the real one."], "caution": "Some of these results are doubtful; see the notes after them.", "structure": {"cell": {"a": 8.632, "b": 16.593, "c": 8.498, "beta": 91.66}, "sites": [["Ba", "4b", 0, 0.1372, 0], ["Ba", "4b", -0.0008, 0.36, 0.5024], ["Ba", "4b", 0.0183, 0.3614, 0.9884], ["Ba", "4b", 0.0235, 0.1454, 0.4871], ["In", "2a", 0.2398, 0, 0.7801], ["In", "2a", 0.3007, 0, 0.2261], ["In", "2a", 0.7503, 0, 0.3308], ["In", "2a", 0.8013, 0, 0.6852], ["In", "4b", 0.2585, 0.2526, 0.2419], ["In", "4b", 0.2576, 0.2527, 0.7441], ["O", "2a", 0.0053, 0, 0.8278], ["O", "2a", 0.365, 0, 0.9926], ["O", "2a", 0.5077, 0, 0.3554], ["O", "4b", 0.0074, 0.2412, 0.7469], ["O", "4b", 0.008, 0.2595, 0.2471], ["O", "4b", 0.2162, 0.1133, 0.2605], ["O", "4b", 0.2198, 0.3883, 0.7602], ["O", "4b", 0.2604, 0.2583, 0.4926], ["O", "4b", 0.2619, 0.243, 0.9933], ["O", "4b", 0.275, 0.1144, 0.702], ["O", "4b", 0.2832, 0.39, 0.2181]], "relaxed_in": "r²SCAN", "starting_structure": "a calculated one from the Materials Project"}, "values": {"lines_allowed_by_symmetry": 102, "strongest_line_cm-1": 577, "strongest_line_percent_of_area": 20, "strongest_line_efficiency_1e-9_per_cm_per_sr": 250, "total_efficiency_1e-9_per_cm_per_sr": 1300, "lines": [{"frequency_cm-1": 56, "symmetry": "A′", "area_percent_of_strongest": 7, "kinetic_energy_and_motion": "Ba 52%, In 42%"}, {"frequency_cm-1": 58, "symmetry": "A″", "area_percent_of_strongest": "<1", "kinetic_energy_and_motion": "Ba 58%, In 37%"}, {"frequency_cm-1": 68, "symmetry": "A′", "area_percent_of_strongest": 1, "kinetic_energy_and_motion": "Ba 70%, In 17%"}, {"frequency_cm-1": 70, "symmetry": "A″", "area_percent_of_strongest": "<1", "kinetic_energy_and_motion": "Ba 94%"}, {"frequency_cm-1": 73, "symmetry": "A′", "area_percent_of_strongest": 9, "kinetic_energy_and_motion": "In 47%, Ba 39%"}, {"frequency_cm-1": 74, "symmetry": "A″", "area_percent_of_strongest": "<1", "kinetic_energy_and_motion": "Ba 85%"}, {"frequency_cm-1": 78, "symmetry": "A′", "area_percent_of_strongest": 1, "kinetic_energy_and_motion": "Ba 90%"}, {"frequency_cm-1": 79, "symmetry": "A″", "area_percent_of_strongest": "<1", "kinetic_energy_and_motion": "Ba 95%"}, {"frequency_cm-1": 84, "symmetry": "A″", "area_percent_of_strongest": "<1", "kinetic_energy_and_motion": "Ba 93%"}, {"frequency_cm-1": 84, "symmetry": "A′", "area_percent_of_strongest": "<1", "kinetic_energy_and_motion": "Ba 64%, In 32%"}, {"frequency_cm-1": 86, "symmetry": "A′", "area_percent_of_strongest": 8, "kinetic_energy_and_motion": "In 58%, Ba 29%"}, {"frequency_cm-1": 88, "symmetry": "A″", "area_percent_of_strongest": 2, "kinetic_energy_and_motion": "Ba 96%"}, {"frequency_cm-1": 89, "symmetry": "A′", "area_percent_of_strongest": 2, "kinetic_energy_and_motion": "Ba 59%, In 35%"}, {"frequency_cm-1": 90, "symmetry": "A″", "area_percent_of_strongest": "<1", "kinetic_energy_and_motion": "Ba 88%"}, {"frequency_cm-1": 92, "symmetry": "A′", "area_percent_of_strongest": 7, "kinetic_energy_and_motion": "Ba 57%, In 33%"}, {"frequency_cm-1": 92, "symmetry": "A′", "area_percent_of_strongest": 6, "kinetic_energy_and_motion": "In 69%, Ba 19%"}, {"frequency_cm-1": 93, "symmetry": "A″", "area_percent_of_strongest": "<1", "kinetic_energy_and_motion": "Ba 59%, In 29%"}, {"frequency_cm-1": 95, "symmetry": "A′", "area_percent_of_strongest": 6, "kinetic_energy_and_motion": "Ba 62%, In 29%"}, {"frequency_cm-1": 100, "symmetry": "A″", "area_percent_of_strongest": "<1", "kinetic_energy_and_motion": "Ba 62%, In 30%"}, {"frequency_cm-1": 103, "symmetry": "A′", "area_percent_of_strongest": 47, "kinetic_energy_and_motion": "Ba 57%, In 38%"}, {"frequency_cm-1": 104, "symmetry": "A″", "area_percent_of_strongest": "<1", "kinetic_energy_and_motion": "Ba 84%, In 15%"}, {"frequency_cm-1": 110, "symmetry": "A′", "area_percent_of_strongest": 9, "kinetic_energy_and_motion": "In 53%, Ba 34%"}, {"frequency_cm-1": 112, "symmetry": "A″", "area_percent_of_strongest": 2, "kinetic_energy_and_motion": "In 50%, Ba 41%"}, {"frequency_cm-1": 118, "symmetry": "A′", "area_percent_of_strongest": 24, "kinetic_energy_and_motion": "Ba 46%, In 32%, O 22%"}, {"frequency_cm-1": 120, "symmetry": "A″", "area_percent_of_strongest": 3, "kinetic_energy_and_motion": "Ba 81%"}, {"frequency_cm-1": 125, "symmetry": "A″", "area_percent_of_strongest": "<1", "kinetic_energy_and_motion": "In 52%, Ba 45%"}, {"frequency_cm-1": 126, "symmetry": "A′", "area_percent_of_strongest": 3, "kinetic_energy_and_motion": "In 67%, Ba 19%"}, {"frequency_cm-1": 130, "symmetry": "A′", "area_percent_of_strongest": 7, "kinetic_energy_and_motion": "Ba 43%, In 39%, O 18%"}, {"frequency_cm-1": 130, "symmetry": "A″", "area_percent_of_strongest": 3, "kinetic_energy_and_motion": "In 63%, O 25%"}, {"frequency_cm-1": 133, "symmetry": "A′", "area_percent_of_strongest": 22, "kinetic_energy_and_motion": "Ba 42%, In 41%, O 18%"}, {"frequency_cm-1": 135, "symmetry": "A′", "area_percent_of_strongest": 11, "kinetic_energy_and_motion": "In 52%, Ba 36%"}, {"frequency_cm-1": 136, "symmetry": "A″", "area_percent_of_strongest": 4, "kinetic_energy_and_motion": "In 43%, O 35%, Ba 22%"}, {"frequency_cm-1": 140, "symmetry": "A′", "area_percent_of_strongest": 3, "kinetic_energy_and_motion": "In 50%, Ba 27%, O 22%"}, {"frequency_cm-1": 141, "symmetry": "A′", "area_percent_of_strongest": 3, "kinetic_energy_and_motion": "In 48%, Ba 42%"}, {"frequency_cm-1": 142, "symmetry": "A″", "area_percent_of_strongest": "<1", "kinetic_energy_and_motion": "In 66%, O 22%"}, {"frequency_cm-1": 146, "symmetry": "A′", "area_percent_of_strongest": 1, "kinetic_energy_and_motion": "In 57%, Ba 25%, O 17%"}, {"frequency_cm-1": 149, "symmetry": "A′", "area_percent_of_strongest": "<1", "kinetic_energy_and_motion": "In 40%, Ba 39%, O 21%"}, {"frequency_cm-1": 150, "symmetry": "A″", "area_percent_of_strongest": "<1", "kinetic_energy_and_motion": "In 64%, O 21%"}, {"frequency_cm-1": 159, "symmetry": "A′", "area_percent_of_strongest": 2, "kinetic_energy_and_motion": "In 43%, Ba 42%"}, {"frequency_cm-1": 162, "symmetry": "A′", "area_percent_of_strongest": 3, "kinetic_energy_and_motion": "Ba 56%, In 32%"}, {"frequency_cm-1": 162, "symmetry": "A″", "area_percent_of_strongest": "<1", "kinetic_energy_and_motion": "O 92%"}, {"frequency_cm-1": 164, "symmetry": "A″", "area_percent_of_strongest": 6, "kinetic_energy_and_motion": "O 68%, In 24%"}, {"frequency_cm-1": 171, "symmetry": "A″", "area_percent_of_strongest": "<1", "kinetic_energy_and_motion": "O 62%, In 31%"}, {"frequency_cm-1": 175, "symmetry": "A″", "area_percent_of_strongest": 3, "kinetic_energy_and_motion": "O 79%, In 16%"}, {"frequency_cm-1": 181, "symmetry": "A′", "area_percent_of_strongest": 8, "kinetic_energy_and_motion": "O 66%, In 29%"}, {"frequency_cm-1": 183, "symmetry": "A″", "area_percent_of_strongest": 3, "kinetic_energy_and_motion": "O 42%, In 40%, Ba 17%"}, {"frequency_cm-1": 190, "symmetry": "A′", "area_percent_of_strongest": 5, "kinetic_energy_and_motion": "O 73%, In 20%"}, {"frequency_cm-1": 196, "symmetry": "A″", "area_percent_of_strongest": "<1", "kinetic_energy_and_motion": "O 52%, In 32%, Ba 16%"}, {"frequency_cm-1": 204, "symmetry": "A′", "area_percent_of_strongest": 5, "kinetic_energy_and_motion": "O 55%, In 40%"}, {"frequency_cm-1": 210, "symmetry": "A′", "area_percent_of_strongest": "<1", "kinetic_energy_and_motion": "O 70%, In 24%"}, {"frequency_cm-1": 211, "symmetry": "A″", "area_percent_of_strongest": "<1", "kinetic_energy_and_motion": "O 56%, In 38%"}, {"frequency_cm-1": 215, "symmetry": "A″", "area_percent_of_strongest": "<1", "kinetic_energy_and_motion": "O 65%, In 31%"}, {"frequency_cm-1": 219, "symmetry": "A″", "area_percent_of_strongest": "<1", "kinetic_energy_and_motion": "O 61%, In 34%"}, {"frequency_cm-1": 223, "symmetry": "A′", "area_percent_of_strongest": 6, "kinetic_energy_and_motion": "O 67%, In 29%"}, {"frequency_cm-1": 227, "symmetry": "A″", "area_percent_of_strongest": 2, "kinetic_energy_and_motion": "O 86%"}, {"frequency_cm-1": 228, "symmetry": "A′", "area_percent_of_strongest": 7, "kinetic_energy_and_motion": "In 50%, O 43%"}, {"frequency_cm-1": 229, "symmetry": "A″", "area_percent_of_strongest": "<1", "kinetic_energy_and_motion": "O 74%, In 17%"}, {"frequency_cm-1": 235, "symmetry": "A′", "area_percent_of_strongest": "<1", "kinetic_energy_and_motion": "O 89%"}, {"frequency_cm-1": 236, "symmetry": "A″", "area_percent_of_strongest": "<1", "kinetic_energy_and_motion": "O 93%"}, {"frequency_cm-1": 239, "symmetry": "A′", "area_percent_of_strongest": 1, "kinetic_energy_and_motion": "O 88%"}, {"frequency_cm-1": 241, "symmetry": "A′", "area_percent_of_strongest": 4, "kinetic_energy_and_motion": "O 89%"}, {"frequency_cm-1": 245, "symmetry": "A″", "area_percent_of_strongest": "<1", "kinetic_energy_and_motion": "In 60%, O 32%"}, {"frequency_cm-1": 254, "symmetry": "A′", "area_percent_of_strongest": "<1", "kinetic_energy_and_motion": "O 88%"}, {"frequency_cm-1": 256, "symmetry": "A″", "area_percent_of_strongest": "<1", "kinetic_energy_and_motion": "O 83%"}, {"frequency_cm-1": 262, "symmetry": "A′", "area_percent_of_strongest": "<1", "kinetic_energy_and_motion": "O 97%"}, {"frequency_cm-1": 263, "symmetry": "A″", "area_percent_of_strongest": "<1", "kinetic_energy_and_motion": "O 65%, In 30%"}, {"frequency_cm-1": 268, "symmetry": "A′", "area_percent_of_strongest": "<1", "kinetic_energy_and_motion": "O 95%"}, {"frequency_cm-1": 271, "symmetry": "A″", "area_percent_of_strongest": "<1", "kinetic_energy_and_motion": "O 84%"}, {"frequency_cm-1": 273, "symmetry": "A′", "area_percent_of_strongest": 10, "kinetic_energy_and_motion": "O 92%"}, {"frequency_cm-1": 275, "symmetry": "A″", "area_percent_of_strongest": 1, "kinetic_energy_and_motion": "O 96%"}, {"frequency_cm-1": 277, "symmetry": "A′", "area_percent_of_strongest": 13, "kinetic_energy_and_motion": "O 87%"}, {"frequency_cm-1": 285, "symmetry": "A″", "area_percent_of_strongest": 4, "kinetic_energy_and_motion": "O 94%"}, {"frequency_cm-1": 285, "symmetry": "A′", "area_percent_of_strongest": 5, "kinetic_energy_and_motion": "O 92%"}, {"frequency_cm-1": 291, "symmetry": "A″", "area_percent_of_strongest": 2, "kinetic_energy_and_motion": "O 95%"}, {"frequency_cm-1": 298, "symmetry": "A′", "area_percent_of_strongest": 26, "kinetic_energy_and_motion": "O 94%"}, {"frequency_cm-1": 308, "symmetry": "A′", "area_percent_of_strongest": "<1", "kinetic_energy_and_motion": "O 80%, In 19%"}, {"frequency_cm-1": 325, "symmetry": "A′", "area_percent_of_strongest": "<1", "kinetic_energy_and_motion": "O 92%"}, {"frequency_cm-1": 337, "symmetry": "A″", "area_percent_of_strongest": 1, "kinetic_energy_and_motion": "O 97%"}, {"frequency_cm-1": 355, "symmetry": "A″", "area_percent_of_strongest": "<1", "kinetic_energy_and_motion": "O 94%"}, {"frequency_cm-1": 362, "symmetry": "A″", "area_percent_of_strongest": 1, "kinetic_energy_and_motion": "O 100%; stretches In–O"}, {"frequency_cm-1": 362, "symmetry": "A′", "area_percent_of_strongest": 2, "kinetic_energy_and_motion": "O 87%"}, {"frequency_cm-1": 374, "symmetry": "A″", "area_percent_of_strongest": "<1", "kinetic_energy_and_motion": "O 91%"}, {"frequency_cm-1": 385, "symmetry": "A′", "area_percent_of_strongest": 2, "kinetic_energy_and_motion": "O 88%"}, {"frequency_cm-1": 387, "symmetry": "A″", "area_percent_of_strongest": 2, "kinetic_energy_and_motion": "O 99%"}, {"frequency_cm-1": 468, "symmetry": "A″", "area_percent_of_strongest": 3, "kinetic_energy_and_motion": "O 92%; stretches In–O"}, {"frequency_cm-1": 470, "symmetry": "A′", "area_percent_of_strongest": 3, "kinetic_energy_and_motion": "O 97%; stretches In–O"}, {"frequency_cm-1": 477, "symmetry": "A″", "area_percent_of_strongest": 12, "kinetic_energy_and_motion": "O 91%; stretches In–O"}, {"frequency_cm-1": 505, "symmetry": "A′", "area_percent_of_strongest": 2, "kinetic_energy_and_motion": "O 95%; stretches In–O"}, {"frequency_cm-1": 509, "symmetry": "A′", "area_percent_of_strongest": 1, "kinetic_energy_and_motion": "O 96%; stretches In–O"}, {"frequency_cm-1": 515, "symmetry": "A′", "area_percent_of_strongest": "<1", "kinetic_energy_and_motion": "O 95%; stretches In–O"}, {"frequency_cm-1": 520, "symmetry": "A′", "area_percent_of_strongest": 1, "kinetic_energy_and_motion": "O 95%; stretches In–O"}, {"frequency_cm-1": 540, "symmetry": "A″", "area_percent_of_strongest": 1, "kinetic_energy_and_motion": "O 90%; stretches In–O"}, {"frequency_cm-1": 543, "symmetry": "A″", "area_percent_of_strongest": 1, "kinetic_energy_and_motion": "O 90%; stretches In–O"}, {"frequency_cm-1": 565, "symmetry": "A′", "area_percent_of_strongest": 6, "kinetic_energy_and_motion": "O 94%; stretches In–O"}, {"frequency_cm-1": 570, "symmetry": "A″", "area_percent_of_strongest": "<1", "kinetic_energy_and_motion": "O 94%; stretches In–O"}, {"frequency_cm-1": 570, "symmetry": "A′", "area_percent_of_strongest": 7, "kinetic_energy_and_motion": "O 94%; stretches In–O"}, {"frequency_cm-1": 577, "symmetry": "A′", "area_percent_of_strongest": 100, "kinetic_energy_and_motion": "O 97%; stretches In–O"}, {"frequency_cm-1": 598, "symmetry": "A″", "area_percent_of_strongest": "<1", "kinetic_energy_and_motion": "O 94%; stretches In–O"}, {"frequency_cm-1": 613, "symmetry": "A′", "area_percent_of_strongest": "<1", "kinetic_energy_and_motion": "O 99%; stretches In–O"}, {"frequency_cm-1": 629, "symmetry": "A′", "area_percent_of_strongest": 31, "kinetic_energy_and_motion": "O 97%; stretches In–O"}, {"frequency_cm-1": 644, "symmetry": "A″", "area_percent_of_strongest": "<1", "kinetic_energy_and_motion": "O 99%; stretches In–O"}, {"frequency_cm-1": 645, "symmetry": "A′", "area_percent_of_strongest": 1, "kinetic_energy_and_motion": "O 98%; stretches In–O"}], "optical_modes_by_where_symmetry_allows_them": {"Raman and infrared": "54A′ + 48A″"}, "mean_electronic_permittivity": 4.39}, "ground_state": {"method": "r²SCAN", "program": "dft", "energy_above_hull_meV_per_atom": 15, "magnetic_order": "none"}, "notes_on_the_results": {"notes": ["In the vibration at 577 cm⁻¹, with the largest move of an atom taken as 0.1 Å, the first-order changes of length include −0.10 to +0.10 Å for In–O (2.04 to 2.35 Å long, and changing most at 2.08) and −0.01 to +0.04 Å for Ba–O (2.64 to 3.15 Å long, and changing most at 2.68).", "For the three strongest lines, the sites with at least 15% of the kinetic energy are: O6 (23%), O10 (21%) and O7 (20%) in the A′ line at 577 cm⁻¹; Ba3 (20%), Ba1 (19%) and In3 (18%) in the A′ line at 103 cm⁻¹; O3 (32%), O1 (31%) and O10 (16%) in the A′ line at 629 cm⁻¹. An element's sites are numbered in the structure's order.", "With a least direct gap of only 1.97 eV in r²SCAN, the Raman strengths are rough, and in our test a gap of 1.2 eV gave ZnO the wrong strongest line. They grow fast as a gap narrows, so any error in the gap shows in them, and a laser of 2.33 eV that is near the real gap, or above it, gives other strengths, by resonance."]}, "run_times": {"this_property": ["r²SCAN DFPT Γ-point phonons, permittivity and Born charges with their ground state (35 atoms, 32 k-points, further k-points of its own for the field's response): 4.5 min on 16 vCPUs (AMD EPYC).", "r²SCAN DFPT Raman tensors and χ⁽²⁾ with their ground state (35 atoms, 3×3×3 k-mesh, further k-points of its own for the field's response): 33 min on 16 vCPUs (Intel Xeon).", "Together these used 9.9 vCPU-hours."]}}